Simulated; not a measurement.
{"formula": "CsPbF3", "space_group": "R3c", "property": "electric field gradients and quadrupole couplings", "method": {"name": "r²SCAN", "program": "dft", "known_error": "In our tests on 74 crystals, 83 quadrupole couplings of various elements lay typically 10% from the measured ones, and within 25% four times in five, though small ones can be far off."}, "notes": ["The gradients are for atoms at rest. Vzz is the tensor's principal value of largest size. A coupling is the size of eQVzz/h, for the isotope's tabulated quadrupole moment Q (Stone, IAEA, INDC(NDS)-0833, 2021).", "Spin–orbit coupling is left out, which can move the gradients at and beside Pb. In our tests it moved some heavy elements' by next to nothing, and Bi's in Bi₂Se₃ by over half.", "We haven't compared a gradient at Pb with measurement, so the known error doesn't cover it.", "The remaining notes are on the crystal's structure and ground state.", "Without spin–orbit coupling, the gap in r²SCAN of a halide of Tl or Pb is typically about 10% too narrow.", "With spin–orbit coupling a gap in r²SCAN is usually too narrow, so it needn't be nearer the real one than the gap without."], "values": {"sites": {"Cs": {"Vzz_1e21_V_per_m2": 1.19, "asymmetry": 0.0, "Vzz_axis": "along c", "isotope": "133Cs", "quadrupole_coupling_size_MHz": 0.099, "highest_NQR_line_MHz": 0.021}, "Pb": {"Vzz_1e21_V_per_m2": -9.85, "asymmetry": 0.0}, "F": {"Vzz_1e21_V_per_m2": 4.86, "asymmetry": 0.07}}}, "structure": {"cell": {"a": 6.911, "c": 16.019}, "sites": [["Cs", "6a", 0, 0, 0], ["Pb", "6a", 0, 0, 0.2495], ["F", "18b", 0.04, 0.4622, 0.008]], "relaxed_in": "r²SCAN", "starting_structure": "a measured one from the Crystallography Open Database"}, "ground_state": {"method": "r²SCAN", "program": "dft", "energy_above_hull_meV_per_atom": 0, "magnetic_order": "none"}, "run_times": {"this_property": ["r²SCAN single point with electric field gradients (10 atoms, 6×6×6 k-mesh): 14 s on 4 vCPUs (AMD EPYC)."]}}